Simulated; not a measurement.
{"property": "capture of carriers at a defect's level", "host": "α-Al₂O₃", "formula": "Al2O3", "space_group": "R-3c", "defect": "La on a site of Al next to Zr on a site of Al", "symbol": "La_Al–Zr_Al", "level": "(+1/0)", "series": ["Capture at the levels of La_Al–Zr_Al in α-Al₂O₃", "Capture at the (+1/0) level of La_Al in α-Al₂O₃, alone and with a neighbouring defect", "Capture at the (+1/0) level of Zr_Al in α-Al₂O₃, alone and with a neighbouring defect"], "method": "Every value is calculated by DFT, and not measured, in our plane-wave PAW DFT code. Each is under its method's name: the screened hybrid HSE06; DD-r²SCAN, which is r²SCAN with a share of 1/ε∞ = 0.322 of unscreened exact exchange; the middle-range hybrid HISS; or plain r²SCAN, whose gap is too narrow. The cell has 190 sites, on r²SCAN's lattice, with one mean-value k-point and smooth cutoffs centred on 510 eV (HSE06 and HISS) and 540 eV (DD-r²SCAN and r²SCAN). Each charge's start came from a search of many sites, shapes and spins in r²SCAN and HSE06, on an earlier build. HSE06 relaxed those starts. To find two states that a downhill path joins, one charge's structure is then given the other charge and relaxed. Each method relaxed both states at those spins, and followed each along the line through the minima, with closed shells kept unpolarised. Lower electronic states were searched for at both minima's structures, and not at the other points. The points take a looser SCF tolerance than the default, which moved a test's energy by under 0.2 meV. Where the carrier leaves its orbital on the defect, the difference of the two curves is extended as a straight line. Levels have Kumagai and Oba's correction (Phys. Rev. B 89, 195205), and count from that method's own band edges. The ions beyond the cell are added, as a second vibration that a point charge displaces, to the relaxation energies, Huang–Rhys factors, light, barriers and cross-sections. Cross-sections follow Alkauskas, Yan and Van de Walle (Phys. Rev. B 90, 075202), on each method's anharmonic curves. All take HSE06's electron–phonon coupling with the bands within 26 meV of the edge, uncorrected for the cell's charge, and a point charge's Sommerfeld factor at HSE06's harmonic mean mass. That analysis is by our own code. There is no spin–orbit coupling, dispersion term, vibrational entropy or narrowing of the gap by vibrations.", "lab_check": {"result": "This kind missed most of the marks that were set before it was compared with measurements. Only its levels passed. The figures are HSE06's, mostly for Si, Ge and GaN, and no gate oxide or silicon nitride was checked.", "levels": "Passed in HSE06 and DD-r²SCAN, and missed in the other two. 55 of 57 were found, and missed by 0.13 eV on average (10% of the gap), and by up to 0.67. DD-r²SCAN's missed by 0.13, HISS's by 0.18 and r²SCAN's by 0.28. Differences within a host missed by 0.14 eV, which is 90% of their mean size, though those over 0.2 eV had the right sign in 93% of pairs. The only three in oxides (Ga₂O₃ and ZnO) were all about 0.4 eV too shallow (34 to 71% of their depth). HSE06's gaps of GaN and AlN are 8% too narrow, and the other hybrids' 5 to 16% too wide. Oxides' gaps may be further off.", "relaxation_energies": "Missed. 20 were too large by 0.17 eV on average (53% of the measured mean), as an offset and not a factor, and the other hybrids' were larger still. In GaN about 0.07 eV of that comes from how the measured ones are defined. Changes within a host were good to 28%, and those over 0.1 eV had the right sign in 96% of pairs. Ten phonon energies were 37% too low, largely as they leave out the ions beyond the cell.", "light": "Missed. All 16 energies were too low, by 0.45 eV on average (17%; DD-r²SCAN's missed by 12% and HISS's by 11%) and by up to 1.3 in ZnO, though changes over 0.2 eV within a host all had the right sign. Ten widths in GaN were within 11% on average, but their order was unreliable.", "cross_sections": "Missed badly. 30 of 44 got a value. The 16 that release under three times their relaxation energy were off by a median factor of 10, and by up to 10⁵. The other 14 were off by a median factor of about 6,000, and by up to 10¹⁰ or more, nearly all too low, as were all 7 at attractive centres.", "barriers": "Missed. The cross-sections' own had a value for only 11, which missed by 0.02 eV on average, or as much as their size. Of the 16 classical barriers on the curves, 8 were under 0.1 eV, and the rest were 0.12 to 2.3 eV. So a high barrier or a small cross-section here doesn't show that the real capture is slow."}, "known_error": "A random sample, of 69 levels of 25 defects, was repeated in HSE06 in a cell about twice as large, at one k-point. In gaps over 2 eV the levels moved by 0.3% of the gap on average, the relaxation energies by 1.5% of their mean and the barriers by 5% of theirs. In narrower gaps those were 1.3%, 7% and 27%, the last mostly in a few cases. Cross-sections typically moved under twofold, but at worst by over 10⁵ (in Ge). By the later, fuller set of those repeats, about one in nine distances between the minima, and one in seven Huang–Rhys factors, moved by 10% or more. Searching 26 crossings in all coordinates changed their barriers by about 20% of their mean, and lowered 5 by over 0.1 eV. In a small cell, VASP's HSE06 repeated 172 sums of the two relaxation energies to 0.3% of their mean in the wider gaps, and to 0.5% in the narrower. In one more it ended in another electronic state, and was 55% higher. A barrier that rests on an extended curve is rough. Searching 61 defects again, with three times the random moves, found a lower state at 7 of their 183 stable charges (4%).", "definitions": "Q is the mass-weighted distance along the straight line from the higher charge's minimum (x = 0) to the lower's (x = 1). A charge's relaxation energy is its energy at the other's structure above its own minimum. Its phonon energy is from the cell's curvature along Q about that minimum, and its Huang–Rhys factor counts the phonons in its relaxation. A barrier on the curves is the least classical energy at which the two states meet, with the carrier at its band's edge. Tunnelling or a crossing off the line can make a real activation energy far lower, and a repulsive centre's field adds to it. Marcus's is (released − λ)²/4λ, for the mean relaxation energy λ, where the two are within twofold. A capture is inverted if it releases more than the final charge's relaxation energy. Light's energies are vertical ones, between the level and that band's edge. They're given where they lie in the gap and both charges keep the carrier on the defect, and don't show that it glows. A width is at half height, for a Gaussian. It takes one vibration along the line for all those in the cell, and so is narrower than they would give wherever soft and stiff ones both take part. A cross-section is for direct capture by many phonons alone, into one final structure, and is the coefficient over √(3kT/m), with the density-of-states mass. It leaves out capture through excited or hydrogen-like states, other vibrations, Auger capture and light, so a real one can be far larger. The carrier is taken to be in its band, though many oxides trap holes by themselves. A host's atom between the sites, with an empty site beside it, has sometimes just swung aside by about 1 Å, with its bonds whole. A small v is a vacancy.", "band_gap_eV": {"HSE06": 8.11, "DD-r²SCAN": 10.15, "HISS": 9.45, "r²SCAN": 7.15}, "level_above_valence_band_eV": {"HSE06": 6.12, "DD-r²SCAN": 7.12, "HISS": 6.74, "r²SCAN": 5.3}, "distance_between_the_minima_u½Å": {"HSE06": 2.5, "DD-r²SCAN": 2.39, "HISS": 2.35, "r²SCAN": 2.52}, "longest_move_of_an_atom_Å": {"HSE06": 0.18, "DD-r²SCAN": 0.17, "HISS": 0.17, "r²SCAN": 0.18}, "part_of_each_relaxation_energy_from_ions_beyond_the_cell_eV": 0.39, "states": [{"charge": 1, "net_spin_μB": 0, "structure_in_HSE06": "One La lies 0.63 Å from a 6-fold site of Al, with 9 O at 2.13 to 2.78 Å. One Zr lies on a 6-fold site of Al, with 6 O at 2.01 to 2.08 Å. Those two atoms are 3.28 Å apart.", "relaxation_energy_eV": {"HSE06": 1.3, "DD-r²SCAN": 1.34, "HISS": 1.34, "r²SCAN": 1.28}, "phonon_energy_meV": {"HSE06": 35, "DD-r²SCAN": 38, "HISS": 38, "r²SCAN": 34}, "Huang_Rhys_factor": {"HSE06": 29.0, "DD-r²SCAN": 29.0, "HISS": 28.0, "r²SCAN": 29.0}}, {"charge": 0, "net_spin_μB": 1, "structure_in_HSE06": "One La lies 0.45 Å from a 6-fold site of Al, with 9 O at 2.15 to 2.95 Å. One Zr lies on a 6-fold site of Al, with 6 O at 2.08 to 2.13 Å. Those two atoms are 3.04 Å apart.", "relaxation_energy_eV": {"HSE06": 1.23, "DD-r²SCAN": 1.28, "HISS": 1.28, "r²SCAN": 1.19}, "phonon_energy_meV": {"HSE06": 34, "DD-r²SCAN": 36, "HISS": 37, "r²SCAN": 33}, "Huang_Rhys_factor": {"HSE06": 28.0, "DD-r²SCAN": 28.0, "HISS": 28.0, "r²SCAN": 28.0}}], "electron_capture": {"reaction": "La_Al–Zr_Al(+1) + e⁻ → La_Al–Zr_Al(0)", "centre": "attractive", "energy_released_eV": {"HSE06": 2.0, "DD-r²SCAN": 3.03, "HISS": 2.71, "r²SCAN": 1.85}, "barrier_rests_on_an_extended_curve_in": "DD-r²SCAN and HISS", "Marcus's_barrier_eV": {"HSE06": 0.11, "DD-r²SCAN": 0.56, "HISS": 0.37, "r²SCAN": 0.08}, "emitted_light_eV": {"HSE06": 0.77, "DD-r²SCAN": 1.75, "HISS": 1.43, "r²SCAN": 0.66}, "its_width_at_0_K_eV": {"DD-r²SCAN": 0.64, "HISS": 0.64}, "absorbed_light_that_frees_the_carrier_eV": {"HSE06": 3.3, "DD-r²SCAN": 4.37, "HISS": 4.05, "r²SCAN": 3.13}, "doubts_on_the_cross_section": "With the coupling at La_Al–Zr_Al(+1) instead, HSE06 gives 7.5e-17 cm². An attractive centre often captures much faster through its hydrogen-like states.", "direct_multiphonon_cross_section_at_300_K_cm²": {"HSE06": 9.6e-16, "DD-r²SCAN": 8.4e-20, "HISS": 3.1e-18, "r²SCAN": 1.8e-15}, "its_range_among_the_hybrids_in_decades": 4.1, "in_HSE06": {"coupling_eV_per_u½Å": 0.015, "coupling_taken_at": "La_Al–Zr_Al(0)", "Sommerfeld_factor_at_300_K": 10.0, "coefficient_at_300_K_cm³_per_s": 1.8e-08, "cross_section_cm²": {"150 K": 1.2e-15, "450 K": 1e-15}, "its_activation_energy_near_300_K_eV": 0.0}}, "hole_capture": {"reaction": "La_Al–Zr_Al(0) + h⁺ → La_Al–Zr_Al(+1)", "centre": "neutral", "energy_released_eV": {"HSE06": 6.12, "DD-r²SCAN": 7.12, "HISS": 6.74, "r²SCAN": 5.3}, "barrier_on_the_curves_eV": {"HSE06": "over 2.5", "DD-r²SCAN": "over 2.5", "HISS": "over 2.5", "r²SCAN": "over 2.5"}, "Marcus's_barrier_eV": {"HSE06": "over 2.5", "DD-r²SCAN": "over 2.5", "HISS": "over 2.5", "r²SCAN": "over 2.5"}, "emitted_light_eV": {"HSE06": 4.82, "DD-r²SCAN": 5.78, "HISS": 5.4, "r²SCAN": 4.02}, "its_width_at_0_K_eV": {"HSE06": 0.64, "DD-r²SCAN": 0.66, "HISS": 0.66, "r²SCAN": 0.64}, "absorbed_light_that_frees_the_carrier_eV": {"HSE06": 7.35, "DD-r²SCAN": 8.4, "HISS": 8.02, "r²SCAN": 6.49}, "doubts_on_the_cross_section": "In HSE06 the capture releases over three times its relaxation energy, where one vibration gives far too little, and other routes usually take over.", "direct_multiphonon_cross_section_at_300_K_cm²": {"HSE06": "under 1e-24", "DD-r²SCAN": "under 1e-24", "HISS": "under 1e-24", "r²SCAN": "under 1e-24"}, "in_HSE06": {"coupling_eV_per_u½Å": 0.026, "coupling_taken_at": "La_Al–Zr_Al(+1)", "Sommerfeld_factor_at_300_K": 1.0}}, "agreement_between_methods": {"the_level_lies": {"in the gap's upper half": "HSE06, DD-r²SCAN, HISS and r²SCAN"}, "the_lower_barrier_on_the_curves_is": {"the electron's": "HSE06, DD-r²SCAN, HISS and r²SCAN"}, "the_electron's_capture_is": {"inverted": "HSE06, DD-r²SCAN, HISS and r²SCAN"}, "the_hole's_capture_is": {"inverted": "HSE06, DD-r²SCAN, HISS and r²SCAN"}, "range_of_λ_among_the_hybrids_as_percent_of_its_mean": 4}, "atoms_in_HSE06": {"orbital_that_takes_the_carrier": "By Löwdin's projections at x = 0.5 and one k-point, which can make like atoms differ, it has 73% on Zr1 (mostly d) and 9% on La1 (mostly d), and 0% on the half of the atoms that is furthest from the defect.", "bonds_and_near_distances_that_change_most_Å_from_+1_to_0": ["O10–La1 2.781 → 2.953", "O11–La1 2.781 → 2.953", "O12–La1 2.781 → 2.953", "O1–Zr1 2.010 → 2.077", "O2–Zr1 2.010 → 2.077", "O3–Zr1 2.010 → 2.077"], "columns": "atom | place at x = 0, in Å from the defect's middle | move to x = 1, in Å | moments at x = 0 and 1, in μB | Bader charges likewise", "nearest_atoms": ["La1 | 0.00 0.00 1.64 | 0.00 0.00 -0.18 | 0.00 0.11 | 2.10 2.03", "Zr1 | 0.00 0.00 -1.64 | 0.00 0.00 0.06 | 0.00 0.61 | 2.72 2.25", "O1 | -1.00 1.50 -2.53 | -0.04 0.04 0.01 | 0.00 0.02 | -1.61 -1.65", "O2 | -0.80 -1.62 -2.53 | -0.01 -0.06 0.01 | 0.00 0.02 | -1.61 -1.65", "O3 | 1.80 0.11 -2.53 | 0.05 0.02 0.01 | 0.00 0.02 | -1.61 -1.65", "O4 | 0.81 1.40 -0.32 | 0.04 0.10 -0.01 | 0.00 0.03 | -1.57 -1.60", "O5 | 0.81 -1.40 -0.32 | 0.06 -0.09 -0.01 | 0.00 0.03 | -1.57 -1.60", "O6 | -1.61 0.00 -0.32 | -0.11 -0.01 -0.01 | 0.00 0.03 | -1.57 -1.60", "O7 | -0.97 1.89 1.87 | 0.02 -0.01 0.02 | 0.00 0.00 | -1.63 -1.64", "O8 | 2.12 -0.10 1.87 | -0.01 -0.01 0.02 | 0.00 0.00 | -1.63 -1.64", "O9 | -1.15 -1.78 1.87 | 0.00 0.02 0.02 | 0.00 0.00 | -1.63 -1.64", "O10 | 0.89 1.34 3.91 | 0.01 0.01 0.02 | 0.00 0.00 | -1.71 -1.72", "O11 | -1.61 0.10 3.91 | -0.01 0.01 0.02 | 0.00 0.00 | -1.71 -1.72", "O12 | 0.72 -1.44 3.91 | 0.00 -0.01 0.02 | 0.00 0.00 | -1.71 -1.72"]}, "curves_in_HSE06": {"columns": "x | Q in u½Å | the cell's energy in eV above its own minimum, of La_Al–Zr_Al(+1) | of La_Al–Zr_Al(0). Brackets mark a point that the curve leaves out, as one charge's electrons are changing their state there or before it, and a dash one that wasn't obtained.", "points": ["-1.64 | -4.09 | 2.609 | –", "-1.21 | -3.03 | 1.407 | –", "-0.80 | -2.00 | 0.604 | (2.557)", "-0.39 | -0.98 | 0.143 | 1.600", "0.00 | 0.00 | 0.000 | 0.833", "0.25 | 0.62 | 0.057 | 0.472", "0.50 | 1.25 | 0.228 | 0.211", "0.75 | 1.87 | 0.512 | 0.053", "1.00 | 2.50 | 0.905 | 0.000", "1.41 | 3.51 | 1.775 | 0.144", "1.82 | 4.56 | 2.965 | 0.607", "2.24 | 5.60 | 4.441 | 1.408", "2.68 | 6.69 | 6.243 | 2.610"]}, "host_crystal": {"primitive_cell_Å": ["-4.7596 0.0000 0.0000", "2.3798 -4.1219 0.0000", "-2.3798 1.3740 4.3321"], "supercell_matrix": [[-2, -3, -1], [0, 2, -1], [3, 0, -1]], "nearest_image_Å": 12.7, "means_over_directions_in_r²SCAN": {"optical_permittivity": 3.1, "static_permittivity": 10.1, "mean_longitudinal_optical_phonon_meV": 108}, "masses_of_one_band_and_valley_in_HSE06": {"electron": {"density_of_states": 0.38, "harmonic_mean": 0.38}, "hole": {"density_of_states": 2.1, "harmonic_mean": 0.9}}}, "run_times": ["HSE06 relaxation and search for lower electronic states in our DFT code, 3 runs (190 atoms): 19 to 33 s each on one H100.", "HSE06 in our DFT code: both charges' relaxations, the points of both curves, and the searches for lower electronic states (190 atoms): 220 s on one H100.", "HSE06 relaxation of the perfect supercell, and band edges in the primitive cell, in our DFT code (190 atoms): 22 s on one H200.", "HSE06 electron–phonon couplings with the band edges in our DFT code (190 atoms): 113 s on one H100.", "DD-r²SCAN in our DFT code: both charges' relaxations, the points of both curves, and the searches for lower electronic states (190 atoms): 233 s on one H100.", "DD-r²SCAN relaxation of the perfect supercell, and band edges in the primitive cell, in our DFT code (190 atoms): 14 s on one H200.", "HISS in our DFT code: both charges' relaxations, the points of both curves, and the searches for lower electronic states (190 atoms): 268 s on one H100.", "HISS relaxation of the perfect supercell, and band edges in the primitive cell, in our DFT code (190 atoms): 28 s on one H200.", "r²SCAN in our DFT code: both charges' relaxations, the points of both curves, and the searches for lower electronic states (190 atoms): 583 s on 32 vCPUs (Intel Xeon 6975P-C).", "r²SCAN relaxation of the perfect supercell, and band edges in the primitive cell, in our DFT code (190 atoms): 12 s on 32 vCPUs (AMD EPYC)."]}